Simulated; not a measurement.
{"title": "HF breaking the last Si–N back bond of (*N)SiF₃, with iPrOH as the proton's relay, on β-Si₃N₄(0001) with 6.0 NH₂ and 6.0 NH per nm² (after 2 HF)", "sort": "cleavage of the last back bond", "process": "chemical etching, by neutral molecules or atoms in a vacuum, with no ions, light or solvent", "equation": "(*N)SiF₃ + HF(g) + iPrOH(g) → *NH + CH₃(CH(CH₃)(OH))(g) + SiF₄(g)", "notation": "A star marks an atom that is bound to the rest of the solid, a dot a dangling bond, and (g) one molecule or atom in the gas.", "surface": "β-Si₃N₄(0001) with 6.0 NH₂ and 6.0 NH per nm². On the reacting Si atom, F took the place of NH₂. The surface had already been through (*N)₂(*NH)SiF + HF(g) → (*N)₂SiF₂···*NH₂. Then came (*N)₂SiF₂ + HF(g) → (*N)SiF₃ + *NH. Each earlier step gave the lowest such product that a search found, whatever its barrier.", "molecules": ["HF, hydrogen fluoride", "iPrOH, isopropanol"], "series": [{"series": "A molecule breaks one of a surface atom's bonds (the etchant: HF; the surface: β-Si₃N₄(0001) with 6.0 NH₂ and 6.0 NH per nm²; the site: 1; the bond: to *N (a back bond); the atom's end groups: F₃; the atom's bonds to the solid: 1; the earlier steps: 2 × HF)", "what_changes": "the proton's relay", "here": "iPrOH"}, {"series": "A molecule breaks one of a surface atom's bonds (the etchant: HF; the proton's relay: iPrOH; the atom's end groups: F₃; the atom's bonds to the solid: 1; the earlier steps: 2 × HF; the kind of bond: one to the solid)", "what_changes": "the surface and its site", "here": "β-Si₃N₄(0001) with 6.0 NH₂ and 6.0 NH per nm²; site 1; (*N)SiF₃; bond to *N (a back bond)"}, {"series": "A molecule breaks one of a surface atom's bonds (the etchant: HF; the proton's relay: iPrOH; the surface: β-Si₃N₄(0001) with 6.0 NH₂ and 6.0 NH per nm²; the site: 1; the atom's end groups at first: F; the kind of bond: one to the solid; the earlier steps' gas: HF)", "what_changes": "the number of earlier steps on that atom", "here": "2, (*N)SiF₃, bond to *N (a back bond)"}], "method": {"slab": "The slab was cut from the bulk crystal, with five atomic planes. Its lowest layers are held at the bulk's places, and their cut bonds are capped with H. Its top was annealed with the learned potential PET-MAD-S 1.6, and r²SCAN+rVV10 then chose among several forms. For this record DFT relaxed all but the 60 held atoms of the slab's 161 (Si₄₅N₆₈H₄₅F₃), in a periodic cell of 13.16 by 13.16 Å at 120° (1.50 nm²) that is 22.5 Å high.", "dft": "Plane-wave PAW DFT, with a cutoff of 570 eV (around which the plane waves fade out), the Γ point alone, Gaussian smearing of 0.01 eV and a dipole correction. Each gas is one molecule in a box, at the same cutoff. Structures were converged on r²SCAN+rVV10's own forces, to 0.03 eV/Å unless a doubt says otherwise, by our optimiser, in which a learned potential only chooses the next point. Each energy is then a single point with a search for lower electronic states, magnetic ones included. The values in HSE06-D3(BJ), rev-vdW-DF2, RPBE and ωB97M-V are such single points on r²SCAN+rVV10's structures, and not those methods' own minima or saddles. RPBE has no dispersion term, so can put a state that dispersion binds, as it does a large adsorbed molecule, far too high.", "search": "Paths were searched with the potential PET-MAD (PET-MAD-S 1.6, learned from r²SCAN without spin), with D3(BJ) added. From 1 choice of reacting atoms it relaxed 240 poses with the bonds half made, tried to climb from 43 of them to saddles, and drove the bonds from 78 other starts, and found 0 paths. A path, or another reaction altogether, may exist. Beside those counts, a second search from 40 new starts, with another learned potential, offered DFT no further path. The lowest product was also sought by a second search, from new starts. DFT also relaxed another form of the surface before the step, which another step's search on this surface had reached."}, "known_errors": ["Where 17 saddles from the same search were set against experiments, mostly for small molecules on silicon and metals, r²SCAN+rVV10's energy from the gas was off by 0.38 eV on average (70% of their mean size), and too low in 16. Against seven measured activation energies of eliminations from silanes, halodisilanes and germanes in the gas, r²SCAN+rVV10 with zero-point terms was off by 0.18 eV on average (8%), and missed our mark on the changes between like reactions (0.28 eV off, or about 100% of their mean size). On those molecules ωB97M-V (7%) and CCSD(T) (5%) met our marks. The highest step of one atom's removal didn't predict the measured activation energies of eight whole etches of Si and SiO₂, and missed our mark. Three of those, all by halogens or their atoms, had a stage for which no path to a stable product was found, and the other five were off by 0.8 eV on average (about 80%).", "In a random 44 steps with a whole barrier, a harder search from another seed moved that by a mean 0.04 eV (3%), and lowered no highest saddle by over 0.05 eV, but in two it found only a barrier 0.3 or 0.5 eV (5 or 48%) higher. Of eight with a partial or stray path, it lowered one by 1.05 eV (75% of those barriers' mean). Of 11 with no barrier, it gave a saddle in one. ", "Energies are electronic ones, extrapolated to no smearing, with no zero-point, thermal or entropy terms and no spin–orbit coupling. They hold for this slab and coverage, and the slab's size wasn't varied for this case.", "A surface that earlier steps prepared may not be in its lowest form. "], "doubts": ["The crystal's own narrow channels run straight through the slab, to its held back."], "reacting_bonds": {"mechanism_searched": "The reacting Si atom gains F, and the N atom from which it parts gains H. The proton goes by way of iPrOH, which takes it and gives up one of its own.", "where_the_product's_search_began": "by a relay", "bonds_to_form": ["Si85–F162", "O167–H163", "N94–H175"], "bonds_to_break": ["F162–H163", "O167–H175", "Si85–N94"]}, "outcome": "No path for this step was found, so the barrier is unknown. The search ended thus: “The search with the potential found no path.” The product is the lowest that a separate search with the potential found, relaxed by DFT.", "values": [{"quantity": "barrier", "definition": "No path was found.", "eV": null}, {"quantity": "reaction energy"}, {"quantity": "reaction energy, from a lower form of the surface"}], "states": {"about": "All of these are r²SCAN+rVV10's, unless a key names another method. An atom's number is its place in the cell, and a bonded neighbour is any atom within about 1.3 times the sum of the covalent radii, which at a saddle can be a mere contact. Stiff vibrations are the harmonic ones above 1300 cm⁻¹, of the atoms around the reacting bonds alone. A slab's gap and edges are those of the whole thin slab at its k-points, surface states and underside included, so they aren't the material's own. Where a molecule has no bound empty level, its LUMO is a state of its box. The dipole is the whole cell's, and is positive where its positive end is on top.", "in_order": [{"state": "the surface before the step", "is": "a minimum", "lengths_Å": {"Si85–N94": 1.68}, "bonded_neighbours_Å": {"Si85": "F157 1.58, F158 1.59, F160 1.59, N94 1.68", "N94": "Si85 1.68, Si91 1.77, Si88 1.78"}, "bader_charges_e": {"Si85": 3.33, "N94": -2.39}, "gap_eV": {"r²SCAN+rVV10": 3.99, "HSE06-D3(BJ)": 4.52}, "band_edges_from_the_vacuum_eV": {"r²SCAN+rVV10": {"highest_filled": -4.72, "lowest_empty": -0.73}, "HSE06-D3(BJ)": {"highest_filled": -5.32, "lowest_empty": -0.81}}, "dipole_e_Å": 0.38}, {"state": "the first arriving gas", "is": "a molecule of HF", "lengths_Å": {"F162–H163": 0.92}, "stiff_vibrations_per_cm": [4095], "bonded_neighbours_Å": {"F162": "H163 0.92", "H163": "F162 0.92"}, "bader_charges_e": {"F162": -0.72, "H163": 0.72}, "homo_lumo_gap_eV": {"r²SCAN+rVV10": 9.73, "HSE06-D3(BJ)": 10.74}}, {"state": "the second arriving gas", "is": "a molecule of C₃H₈O", "lengths_Å": {"O167–H175": 0.96}, "stiff_vibrations_per_cm": [1341, 1392, 2952, 3812], "bonded_neighbours_Å": {"O167": "H175 0.96, C165 1.43", "H175": "O167 0.96"}, "bader_charges_e": {"O167": -1.11, "H175": 0.55}, "homo_lumo_gap_eV": {"r²SCAN+rVV10": 6.31, "HSE06-D3(BJ)": 6.9}}, {"state": "the surface after the step", "is": "a minimum", "lengths_Å": {"N94–H175": 1.01}, "stiff_vibrations_per_cm": [3615], "bonded_neighbours_Å": {"N94": "H175 1.01, Si91 1.71, Si88 1.72", "H175": "N94 1.01"}, "bader_charges_e": {"N94": -1.99, "H175": 0.37}, "gap_eV": {"r²SCAN+rVV10": 3.75, "HSE06-D3(BJ)": 4.24}, "band_edges_from_the_vacuum_eV": {"r²SCAN+rVV10": {"highest_filled": -4.28, "lowest_empty": -0.53}, "HSE06-D3(BJ)": {"highest_filled": -4.87, "lowest_empty": -0.63}}, "dipole_e_Å": 0.74}, {"state": "the first leaving gas", "is": "a molecule of C₃H₈O", "lengths_Å": {"O167–H163": 0.96}, "stiff_vibrations_per_cm": [1340, 1390, 2950, 3809], "bonded_neighbours_Å": {"H163": "O167 0.96", "O167": "H163 0.96, C165 1.43"}, "bader_charges_e": {"H163": 0.55, "O167": -1.11}, "homo_lumo_gap_eV": {"r²SCAN+rVV10": 6.3, "HSE06-D3(BJ)": 6.89}}, {"state": "the second leaving gas", "is": "a molecule of SiF₄", "lengths_Å": {"Si85–F162": 1.56}, "bonded_neighbours_Å": {"Si85": "F160 1.56, F162 1.56, F158 1.56, F157 1.56", "F162": "Si85 1.56"}, "bader_charges_e": {"Si85": 3.4, "F162": -0.85}, "homo_lumo_gap_eV": {"r²SCAN+rVV10": 10.51, "HSE06-D3(BJ)": 11.53}}]}, "structures": {"about": "Positions in Å of the reacting groups and the atoms that hold them, with the vacuum along +z. The minima and saddles are r²SCAN+rVV10's. The slab is periodic in its plane, so two bonded atoms may be printed a cell apart.", "the surface before the step": "Si85 2.03 3.23 15.10; Si88 3.98 4.05 13.09; Si91 1.15 5.20 13.09; N94 2.28 3.93 13.58; F157 0.71 2.45 15.45; F158 3.15 2.14 15.39; F160 2.20 4.27 16.29", "the surface after the step": "Si88 3.96 4.05 13.07; Si91 1.14 5.20 13.06; N94 2.27 3.95 13.36; H175 1.91 3.04 13.61"}, "run_times": ["r²SCAN+rVV10 relaxation, with the learned potential PET-MAD choosing the steps, 17 runs (157 to 161 atoms): 32 to 112 s each on 16 vCPUs (AMD EPYC, Intel Xeon).", "r²SCAN+rVV10 single point, with a search for lower electronic states, 17 runs (157 to 161 atoms): 46 to 131 s each on 16 vCPUs (AMD EPYC, Intel Xeon).", "search for the lowest product with the learned potential PET-MAD and D3(BJ), 5 runs (159 to 175 atoms): 512 to 875 s each on 16 vCPUs (AMD EPYC).", "r²SCAN+rVV10 relaxation of a molecule in the DFT code, with the learned potential PET-MAD choosing the steps, 6 runs (2 to 12 atoms): 11 to 37 s each on 8 vCPUs (AMD EPYC).", "r²SCAN+rVV10 single point of a molecule in the DFT code, with a search for lower electronic states, 6 runs (2 to 12 atoms): 17 to 36 s each on 8 vCPUs (AMD EPYC).", "relaxations with the learned potential PET-MAD and D3(BJ) (161 atoms): 1,109 s on 8 vCPUs (AMD EPYC).", "search for the step's paths with the learned potential PET-MAD and D3(BJ), 2 runs (175 atoms): 26,397 to 32,370 s each on 16 vCPUs (AMD EPYC).", "starts for a second search with the learned potential PET-MAD and D3(BJ), 2 runs (175 atoms): 568 to 859 s each on 8 vCPUs (AMD EPYC).", "searches for saddles and their ends with a learned potential, and not DFT, 2 runs (175 atoms): 167 to 237 s each on one shared H100.", "first guesses at the step's saddles with the learned potential PET-MAD and D3(BJ) (163 atoms): 469 s on 16 vCPUs (AMD EPYC).", "relaxations with a learned potential, and not DFT (158 atoms): 38 s on one shared H100.", "checks of the proposed structures with the learned potential PET-MAD and D3(BJ) (163 atoms): 58 s on 8 vCPUs (Intel Xeon).", "rev-vdW-DF2 single point of a molecule in the DFT code, with a search for lower electronic states, 4 runs (2 to 12 atoms): 9 to 28 s each on 8 vCPUs (AMD EPYC).", "RPBE single point of a molecule in the DFT code, with a search for lower electronic states, 4 runs (2 to 12 atoms): 6 to 17 s each on 8 vCPUs (AMD EPYC).", "HSE06-D3(BJ) single point of a molecule in the DFT code, with a search for lower electronic states, 4 runs (2 to 12 atoms): 12 to 26 s each on 8 vCPUs (AMD EPYC).", "ωB97M-V single point of a molecule in the DFT code, with a search for lower electronic states, 4 runs (2 to 12 atoms): 30 to 97 s each on 8 vCPUs (AMD EPYC).", "rev-vdW-DF2 single point, with a search for lower electronic states, 3 runs (158 to 161 atoms): 42 to 61 s each on 16 vCPUs (AMD EPYC, Intel Xeon).", "RPBE single point, with a search for lower electronic states, 3 runs (158 to 161 atoms): 29 to 32 s each on 16 vCPUs (AMD EPYC, Intel Xeon).", "HSE06-D3(BJ) single point, with a search for lower electronic states (161 atoms): 254 s on 16 vCPUs (AMD EPYC).", "ωB97M-V single point, with a search for lower electronic states (161 atoms): 1,417 s on 16 vCPUs (Intel Xeon).", "HSE06-D3(BJ) single point, with a search for lower electronic states, 2 runs (158 to 161 atoms): 14 to 15 s each on one H100.", "ωB97M-V single point, with a search for lower electronic states, 2 runs (158 to 161 atoms): 25 to 27 s each on one H100.", "r²SCAN+rVV10 force constants by finite differences in the DFT code, 2 runs (158 to 161 atoms): 374 to 436 s each on 16 vCPUs (Intel Xeon, Intel Xeon Platinum 8488C).", "r²SCAN+rVV10 force constants by finite differences in the DFT code, 4 runs (2 to 12 atoms): 25 to 103 s each on 8 vCPUs (AMD EPYC)."]}